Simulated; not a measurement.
{"formula": "MgNi3C", "space_group": "Pm-3m", "property": "sound speeds, the Debye temperature, and rough estimates of the thermal conductivity", "method": {"name": "Christoffel's equation for sound, starting from the crystal as relaxed in revPBE+D3", "program": "dft", "run_in": "revPBE+D3", "by_quantity": ["Debye temperature, longitudinal speed of sound, transverse speed of sound: revPBE+D3, from the elastic constants"], "in_general": "The elastic constants, from strained cells in the ground state's own method, give the speeds and the Debye temperature. Cahill's model gives the conductivity of a glass, and Slack's formula a rough one for the crystal, with no scattering calculated and the anharmonicity guessed from Poisson's ratio. In our test on 51 measured crystals, with r²SCAN's elastic constants, Slack's was typically off by a factor of 2.6, either way. The ground state's own program gives the stresses. Our own scripts fit the elastic constants to them, and apply the published formulas."}, "structure": {"cell": {"a": 3.762}, "sites": [["Mg", "1a", 0, 0, 0], ["Ni", "3c", 0, 0.5, 0.5], ["C", "1b", 0.5, 0.5, 0.5]], "relaxed_in": "revPBE+D3", "starting_structure": "a calculated one from the Materials Project"}, "values": {"longitudinal_sound_speed_of_a_polycrystal_in_km/s": 6.47, "shear_sound_speed_of_a_polycrystal_in_km/s": 3.12, "Debye_mean_of_the_sound_speeds_in_km/s": 3.4, "highest_sound_speed_in_any_direction_in_km/s": 7.37, "lowest_sound_speed_in_any_direction_in_km/s": 2.45, "acoustic_impedance_of_a_polycrystal_in_MRayl": 42.9, "Debye_temperature_from_the_elastic_constants_in_K": 460, "least_lattice_thermal_conductivity_at_300_K_by_Cahill's_model_in_W/(m_K)": 1.2, "lattice_thermal_conductivity_at_300_K_by_Slack's_formula_in_W/(m_K)": null}, "notes_on_the_results": {"notes": ["Sound, from the elastic constants by the DFT code's revPBE+D3: in a polycrystal 6.47 km/s lengthwise and 3.12 in shear, from a bulk modulus of 192 GPa, a shear modulus of 64.4 GPa and a density of 6.62 g/cm³. Its acoustic impedance is 42.9 MRayl.", "The three waves' speeds in km/s are 7.37, 2.45 and 2.45 along a. Over all directions they range from 2.45 to 7.37.", "Debye temperature: 460 K, from a mean speed of 3.40 km/s, which is over the single crystal's directions and weights the slowest waves most.", "Cahill's model gives 1.20 W/(m K) at 300 K for the conductivity that its lattice would have as a glass, which is roughly the least that it could have.", "In revPBE+D3 it is a metal, whose electrons carry and scatter heat, so Slack's estimate is left out."]}, "run_times": {"this_calculation": ["revPBE+D3 relaxation in a fixed cell for the elastic constants, 2 runs (5 atoms, 18×18×18 k-mesh, 1 step): 7 to 8 s each on 16 vCPUs (AMD EPYC)."]}}